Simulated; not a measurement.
{"subject": "A step of wet etching: the Ga–N bond of GaCl₂(H₂O)–NH₂, attacked in water by HCl, with 3 further water molecules", "context": "The cluster is a free molecule that stands for one site of GaN, with no lattice to hold it. A metal starts with at most four neighbours here, fewer than it has in many solids, and so may react far more easily than its film. Its levels include its uptake of water, which is taken to be fast, so they aren't like for like with a nonmetal's. It can take up only the case's own few waters, which it shares with any second metal, so it may still have too few. The etchant is met in hydrochloric acid and the SC-2 clean. Clusters and etchants are crossed systematically, so this needn't be a workable etch, and one step's rate isn't a film's etch rate.", "cluster_smiles": "[OH2]->[Ga:1]([Cl])([Cl])[NH2:2]", "etchant_smiles": "[ClH:3]", "numbered_atoms": "1 is the centre, 2 leaves it, and 3 or an atom like it attacks. Protons on N, O, S and halogens are free to move, so the names are of the starting forms.", "total_charge": 0, "method": {"search": "A learned potential (OrbMol-v2), with a correction for the solvent that we fitted to DFT, searched at random for the complexes, intermediates and saddles, with protons passing directly or by way of the other molecules. It kept only paths on which the named etchant breaks the named bond, though a water may bind the centre too, and which leave the cluster's other bonds whole. So an attack by another of the molecules, on another bond or on a capping group may be faster. Most of that search ran on a quicker network that we taught to copy the potential, which then refined the lowest. A second search tried more of the waters on each metal, and other ways of sharing them and their protons, at the minima and saddles of the likelier paths, and a third did so again at those that then seemed to decide the barrier. DFT converged those that seemed clearly lower, and ωB97M-V chose among them. B3LYP-D4 binds each of a metal's ligands about 10 kJ/mol more weakly than ωB97M-V. That, and its liking for H₃O⁺, were then allowed for in choosing those forms, the paths and the side wells. All structures are closed shells, so no path by way of radicals, or of the solid's own electrons and holes, was searched.", "structures_and_vibrations": "B3LYP-D4 in PySCF, in a C-PCM continuum of water with SMD's radii (but at least 2 Å for metals), then converged the lowest candidates, followed each saddle downhill to both its ends by relaxations in short steps, and gave the vibrations, by differences of its forces. Its basis is def2-SVP on H to F, and def2-TZVP on heavier atoms without the main groups' f functions, with diffuse functions on N, chalcogens and halogens. Every structure, vibration and energy here is from DFT or beyond. ", "energies": "Final energies are single points by PySCF, in the def2-TZVPD basis with density fitting, in SMD's continuum of water at 25 °C, with SMD18's radii for Br and I and at least 2 Å for each metal. Elements past Kr have def2's scalar-relativistic core potentials, and there is no other relativity, no spin–orbit coupling and no counterpoise correction. The second continuum is C-PCM, with 1.2 times the van der Waals radii (1.32 Å for H, and at least 2.4 Å for metals) and no surface tensions. The values in a vacuum are on the same structures. There most ions with two or more negative charges don't bind their last electrons, which only the basis holds in. CCSD(T) is a composite estimate of its basis limit in a vacuum, with ωB97M-V's solvation energy added: Hartree–Fock in quadruple zeta, MP2's correlation extrapolated from triple and quadruple zeta (both by PySCF), and Psi4's DLPNO-CCSD(T) less its local MP2 in triple zeta, with its normal cut-offs, but for a tight one on pairs and looser ones on triples. The bases are jun-cc-pV(n+d)Z for H, B to F and Al to Cl, cc-pwCVnZ for the d block, and aug-cc-pwCVnZ less its highest diffuse shell for the heavier p block, with core potentials from Cu on. The d block's outer cores and the heavier p block's d shells are correlated, and other cores are frozen. On 14 small reactions of ours, the local approximation was 0.014 eV (0.6% of their mean size) from canonical CCSD(T) on average, and at most 0.04 eV (3%), and bound every complex a little too weakly.", "charges_and_bond_orders": "Charges, Wiberg's bond orders (both in intrinsic atomic orbitals) and frontier levels are ωB97M-V's in SMD. Atoms are numbered by their lines in that point's own structure, and angles are in degrees.", "free_energies": "A free energy adds to each method's energy the zero-point and thermal terms of a rigid rotor and harmonic oscillator, with Grimme's free-rotor entropy for soft modes, at 1 mol/L. Each state is the lowest arrangement that was found for it, with no symmetry number or entropy of conformers, so values are for one bond. Changes of conformer and of hydrogen bonds, the moves of protons away from an intermediate's centre or within the reactants' and products' complexes, and a metal's uptake of water are all taken to be fast.", "barriers_and_rates": "The barrier is the largest rise in free energy along the path, from the separate reactants, their complex, or any intermediate that is reached before that rise's top. B3LYP-D4, with estimated thermal terms, judges which minima off the path are so reached. But where such a minimum seemed deep enough to raise the barrier, and its way in lay within about 30 kJ/mol of that top, ωB97M-V at 25 °C settles it for all methods. Every method's barrier is along the path that is lowest by ωB97M-V, which needn't be its own lowest. Rates are Eyring's, with no tunnelling or recrossing. The continuum is that of pure water at 25 °C at every temperature, which is a rough stand-in for a hot or concentrated bath, and its own entropy is counted in the energy. Bringing molecules together costs a gas's entropy here, so a barrier from the separate reactants probably grows too fast with temperature, by roughly 15 kJ/mol in 100 K, and these rates give no reliable activation energy."}, "known_errors": "These calculations missed their check against measurements, in every method. On 31 measured rates of molecules in water, ωB97M-V's barriers are 13 kJ/mol (17%) off on average, which is over a hundredfold in rate. It orders 49 of 53 clearly different pairs of molecules' rates rightly, but its differences are about as far off as the measured ones are large. Against 19 etch rates of Si, Ge and their compounds, each taken as one site's barrier, it's 27 kJ/mol (30%) off, and orders only 16 of 21 clear pairs rightly, so it doesn't predict selectivities. Its 22 activation energies are 30 kJ/mol (51%) too low on average. No molecule tested an oxidation, fluoride's attack on Si, or any bond of Si or Ge but Si–O, and nothing tested HfO₂, ZrO₂, a low-k film or any III–V compound but AlN. For metals, ωB97M-V's barriers are 15 kJ/mol (29%) too low on average for eight exchanges on dissolved Al and Ga. Against nine etch rates of metals' oxides they are 44 (54%) too low, and order only 8 of 14 clear pairs rightly. In our own tests, three new searches in place of the one, with an earlier and less thorough way of following them up, moved 102 barriers by 4 kJ/mol (6%) on average, 13 of them by over 10, and by at most 26. Converging and vibrating the structures again in a triple-zeta basis on every atom moved 21 smaller cases' barriers by 1.2 kJ/mol (1.4%) on average, and by at most 4. The forces leave out the grid's response. Adding it, on a finer grid, moved 34 structures' free energies by 0.3 kJ/mol on average (0.4% of a typical barrier), and by at most 3.", "separate_reactants": {"about": "The zero of every level is the cluster alone at 1 mol/L, and the etchant together with its waters at 1 mol/L, each in the continuum. That leaves out the coming together of Cl⁻ and H₃O⁺ from a dilute bath, whose free energy is +22 kJ/mol by ωB97M-V at 1 mol/L, from three waters round each. The cluster's form has NH₃(Ga) and OH(Ga) in place of the named form's NH₂(Ga) and OH₂(Ga), since none was found that is clearly lower by ωB97M-V. Its metal has taken up no more water there, so the other levels include any that it then binds.", "cluster": {"centre": "Ga2", "centre's_charge": 1.08, "centre's_neighbours": [{"atoms": "Ga2–N1", "group": "NH₃, which leaves", "length_ang": 1.997, "bond_order": 0.48, "charge": -0.78, "hydrogen_bonds_accepted": 0}, {"atoms": "Ga2–O3", "group": "OH", "length_ang": 1.83, "bond_order": 0.7, "charge": -0.93, "hydrogen_bonds_accepted": 0, "angle_from_the_leaving_atom": 104}, {"atoms": "Ga2–Cl4", "group": "Cl", "length_ang": 2.214, "bond_order": 0.81, "charge": -0.44, "hydrogen_bonds_accepted": 0, "angle_from_the_leaving_atom": 106}, {"atoms": "Ga2–Cl5", "group": "Cl", "length_ang": 2.215, "bond_order": 0.81, "charge": -0.44, "hydrogen_bonds_accepted": 0, "angle_from_the_leaving_atom": 106}], "highest_filled_eV": -10.737, "lowest_empty_eV": 0.388}, "etchant_with_its_waters": {"molecules": "Cl⁻ + H₃O⁺ + 2 H₂O", "highest_filled_eV": -9.665}}, "mechanism": "binding first: the metal takes a new group, beside its waters or in place of one, and the bond breaks afterwards", "lowest_path_found": [{"point": "the reactants' complex", "molecules": "GaH₅NOCl₂⁺ + Cl⁻ + 3 H₂O", "free_energy_at_25_C_kJ_per_mol": {"ωB97M-V": -6.9, "PBE0-D3(BJ)": -10.8, "r²SCAN-D4": -5.6, "LC-ωPBE-D3(BJ)": -7.6, "ωB97M-V in C-PCM": -9.6}, "energy_without_thermal_terms_by_ωB97M-V_kJ_per_mol": -61.0, "centre": "Ga2", "centre's_charge": 1.08, "centre's_neighbours": [{"atoms": "Ga2–N5", "group": "NH₃, which leaves", "length_ang": 1.974, "bond_order": 0.51, "charge": -0.79, "hydrogen_bonds_accepted": 0}, {"atoms": "Ga2–O1", "group": "OH₂", "length_ang": 1.903, "bond_order": 0.51, "charge": -0.73, "hydrogen_bonds_accepted": 0, "angle_from_the_leaving_atom": 106}, {"atoms": "Ga2–Cl3", "group": "Cl", "length_ang": 2.187, "bond_order": 0.88, "charge": -0.4, "hydrogen_bonds_accepted": 0, "angle_from_the_leaving_atom": 110}, {"atoms": "Ga2–Cl4", "group": "Cl", "length_ang": 2.189, "bond_order": 0.88, "charge": -0.4, "hydrogen_bonds_accepted": 0, "angle_from_the_leaving_atom": 110}]}, {"point": "saddle 1", "what": "Between the two ends of its descents, Ga2–Cl6 forms.", "unstable_mode_per_cm": "74i", "that_mode_mostly_changes": ["Ga2–Cl6"], "free_energy_at_25_C_kJ_per_mol": {"ωB97M-V": 6.5, "PBE0-D3(BJ)": 20.3, "r²SCAN-D4": 15.3, "LC-ωPBE-D3(BJ)": 18.8, "ωB97M-V in C-PCM": -4.8}, "energy_without_thermal_terms_by_ωB97M-V_kJ_per_mol": -58.4, "centre": "Ga2", "centre's_charge": 0.97, "centre's_neighbours": [{"atoms": "Ga2–N5", "group": "NH₃, which leaves", "length_ang": 2.045, "bond_order": 0.45, "charge": -0.77, "hydrogen_bonds_accepted": 0}, {"atoms": "Ga2–O1", "group": "OH₂", "length_ang": 2.028, "bond_order": 0.41, "charge": -0.7, "hydrogen_bonds_accepted": 0, "angle_from_the_leaving_atom": 165}, {"atoms": "Ga2–Cl3", "group": "Cl", "length_ang": 2.262, "bond_order": 0.74, "charge": -0.48, "hydrogen_bonds_accepted": 0, "angle_from_the_leaving_atom": 98}, {"atoms": "Ga2–Cl4", "group": "Cl", "length_ang": 2.277, "bond_order": 0.74, "charge": -0.48, "hydrogen_bonds_accepted": 0, "angle_from_the_leaving_atom": 93}, {"atoms": "Ga2–Cl6", "group": "Cl", "length_ang": 2.966, "bond_order": 0.24, "charge": -0.69, "hydrogen_bonds_accepted": 2, "angle_from_the_leaving_atom": 78}, {"atoms": "Ga2–O9", "group": "OH₂", "length_ang": 2.086, "bond_order": 0.34, "charge": -0.7, "hydrogen_bonds_accepted": 0, "angle_from_the_leaving_atom": 85}]}, {"point": "intermediate 1", "what": "an intermediate with the bond whole, and a new group other than water on the metal", "molecules": "GaH₃NCl₃ + 4 H₂O", "free_energy_at_25_C_kJ_per_mol": {"ωB97M-V": -14.2, "PBE0-D3(BJ)": -14.0, "r²SCAN-D4": -5.9, "LC-ωPBE-D3(BJ)": -13.0, "ωB97M-V in C-PCM": -20.8}, "energy_without_thermal_terms_by_ωB97M-V_kJ_per_mol": -69.0, "centre": "Ga2", "centre's_charge": 0.91, "centre's_neighbours": [{"atoms": "Ga2–N5", "group": "NH₃, which leaves", "length_ang": 1.98, "bond_order": 0.51, "charge": -0.79, "hydrogen_bonds_accepted": 0}, {"atoms": "Ga2–Cl3", "group": "Cl", "length_ang": 2.217, "bond_order": 0.8, "charge": -0.41, "hydrogen_bonds_accepted": 1, "angle_from_the_leaving_atom": 107}, {"atoms": "Ga2–Cl4", "group": "Cl", "length_ang": 2.204, "bond_order": 0.84, "charge": -0.41, "hydrogen_bonds_accepted": 0, "angle_from_the_leaving_atom": 108}, {"atoms": "Ga2–Cl6", "group": "Cl", "length_ang": 2.2, "bond_order": 0.83, "charge": -0.41, "hydrogen_bonds_accepted": 0, "angle_from_the_leaving_atom": 108}]}, {"point": "saddle 2", "what": "Between the two ends of its descents, Ga2–N5 breaks and H10 moves from O1 to N5.", "unstable_mode_per_cm": "185i", "that_mode_mostly_changes": ["N5–H10", "Ga2–N5"], "free_energy_at_25_C_kJ_per_mol": {"ωB97M-V": 27.7, "PBE0-D3(BJ)": 31.3, "r²SCAN-D4": 33.7, "LC-ωPBE-D3(BJ)": 34.2, "ωB97M-V in C-PCM": 20.6}, "energy_without_thermal_terms_by_ωB97M-V_kJ_per_mol": -16.5, "centre": "Ga2", "centre's_charge": 0.9, "centre's_neighbours": [{"atoms": "Ga2–N5", "group": "NH₃, which leaves", "length_ang": 2.785, "bond_order": 0.15, "charge": -0.83, "hydrogen_bonds_accepted": 0}, {"atoms": "Ga2–O1", "group": "OH₂", "length_ang": 1.922, "bond_order": 0.47, "charge": -0.72, "hydrogen_bonds_accepted": 0, "angle_from_the_leaving_atom": 72}, {"atoms": "Ga2–Cl3", "group": "Cl", "length_ang": 2.204, "bond_order": 0.84, "charge": -0.41, "hydrogen_bonds_accepted": 0, "angle_from_the_leaving_atom": 81}, {"atoms": "Ga2–Cl4", "group": "Cl", "length_ang": 2.222, "bond_order": 0.79, "charge": -0.41, "hydrogen_bonds_accepted": 1, "angle_from_the_leaving_atom": 81}, {"atoms": "Ga2–Cl6", "group": "Cl", "length_ang": 2.26, "bond_order": 0.74, "charge": -0.44, "hydrogen_bonds_accepted": 1, "angle_from_the_leaving_atom": 170}], "other_changing_bonds": [{"atoms": "N5–H10", "length_ang": 2.118, "bond_order": 0.03}], "other_imaginary_modes_counted_as_real_per_cm": ["4i"]}, {"point": "the products' complex", "molecules": "GaHOCl₃⁻ + NH₄⁺ + 3 H₂O", "free_energy_at_25_C_kJ_per_mol": {"ωB97M-V": -29.6, "PBE0-D3(BJ)": -29.5, "r²SCAN-D4": -25.9, "LC-ωPBE-D3(BJ)": -29.3, "ωB97M-V in C-PCM": -40.6}, "energy_without_thermal_terms_by_ωB97M-V_kJ_per_mol": -82.0, "centre": "Ga2", "centre's_charge": 0.91, "centre's_neighbours": [{"atoms": "Ga2–N5", "group": "NH₄, which leaves", "length_ang": 3.898, "bond_order": 0, "charge": -0.62, "hydrogen_bonds_accepted": 0}, {"atoms": "Ga2–O1", "group": "OH", "length_ang": 1.862, "bond_order": 0.59, "charge": -0.85, "hydrogen_bonds_accepted": 2}, {"atoms": "Ga2–Cl3", "group": "Cl", "length_ang": 2.22, "bond_order": 0.8, "charge": -0.44, "hydrogen_bonds_accepted": 0}, {"atoms": "Ga2–Cl4", "group": "Cl", "length_ang": 2.221, "bond_order": 0.8, "charge": -0.44, "hydrogen_bonds_accepted": 0}, {"atoms": "Ga2–Cl6", "group": "Cl", "length_ang": 2.215, "bond_order": 0.8, "charge": -0.44, "hydrogen_bonds_accepted": 0}], "imaginary_modes_counted_as_real_per_cm": ["17i"]}], "barrier": {"at_25_C_kJ_per_mol": {"ωB97M-V": 41.8, "PBE0-D3(BJ)": 45.2, "r²SCAN-D4": 39.6, "LC-ωPBE-D3(BJ)": 47.2, "ωB97M-V in C-PCM": 41.4}, "range_over_the_methods_kJ_per_mol": 7.6, "that_range_as_percent_of_ωB97M-V's_barrier": 18, "by_ωB97M-V_it_runs": "from intermediate 1 to saddle 2", "its_parts_by_ωB97M-V_kJ_per_mol": {"energy_in_a_vacuum": 35.0, "the_continuum": 17.4, "zero_point_energy": -8.6, "thermal_enthalpy": 0.0, "minus_T_times_entropy": -2.0}, "the_same_rise_by_the_structures'_B3LYP-D4_kJ_per_mol": 49.1}, "rates": [{"celsius": 25, "barrier_by_ωB97M-V_kJ_per_mol": 41.8, "log10_of_the_rate_per_second_with_1_mol_per_L_of_etchant_with_its_parts_together": {"ωB97M-V": 5.5, "PBE0-D3(BJ)": 4.9, "r²SCAN-D4": 5.9, "LC-ωPBE-D3(BJ)": 4.5, "ωB97M-V in C-PCM": 5.5}}, {"celsius": 80, "barrier_by_ωB97M-V_kJ_per_mol": 41.4, "log10_of_the_rate_per_second_with_1_mol_per_L_of_etchant_with_its_parts_together": {"ωB97M-V": 6.7, "PBE0-D3(BJ)": 6.2, "r²SCAN-D4": 6.7, "LC-ωPBE-D3(BJ)": 6.0, "ωB97M-V in C-PCM": 6.8}}], "net_reaction": {"about": "That bond's reaction with the neutral reagent, between separate molecules in the continuum with no explicit water, each at 1 mol/L but for water, which is pure. The form of [NH2][Ga](<-[OH2])([Cl])[Cl] that is used has NH₃(Ga) and OH(Ga) in place of the named form's NH₂(Ga) and OH₂(Ga), since none was found that is clearly lower by ωB97M-V. Against eight measured equilibria, ωB97M-V's net reactions are 28 kJ/mol (109%) too favourable for the four in which HF replaces a borate's OH, and 6 (47%) off on average for the rest.", "smiles": "Cl + [NH2][Ga](<-[OH2])([Cl])[Cl] >> N + [OH2]->[Ga]([Cl])([Cl])[Cl]", "free_energy_at_25_C_kJ_per_mol": {"ωB97M-V": -9.0, "PBE0-D3(BJ)": -8.3, "r²SCAN-D4": -6.1, "LC-ωPBE-D3(BJ)": -1.8, "CCSD(T)": -5.7, "ωB97M-V in C-PCM": -2.3}, "energy_without_thermal_terms_by_ωB97M-V_kJ_per_mol": -10.6}, "starts_in_the_search": 10924, "series": ["GaCl₂(H₂O) bound to an element of group V, in which what changes is the group that leaves", "GaCl₂(H₂O)–NH₂ with each etchant"], "structures_ang": {"the separate cluster": ["N -0.244 0.197 1.296", "Ga 0.060 0.145 -0.677", "O 0.556 -1.590 -0.988", "Cl 1.630 1.647 -1.102", "Cl -1.857 0.738 -1.616", "H -0.501 1.136 1.623", "H -0.998 -0.441 1.576", "H 0.755 -1.748 -1.923", "H 0.599 -0.084 1.810"], "the reactants' complex": ["O 1.224 -0.803 -0.879", "Ga -0.158 -0.407 -2.128", "Cl 0.636 0.978 -3.624", "Cl -0.898 -2.301 -2.936", "N -1.581 0.477 -1.083", "Cl -0.375 2.614 1.016", "O 2.285 1.346 0.057", "O 0.280 -2.089 1.112", "O -0.925 -0.110 2.495", "H 1.690 0.027 -0.500", "H 0.893 -1.350 -0.072", "H -2.294 0.896 -1.690", "H -2.058 -0.194 -0.470", "H -1.197 1.230 -0.472", "H 1.493 1.817 0.423", "H 2.867 1.194 0.819", "H 0.946 -2.490 1.691", "H -0.168 -1.388 1.659", "H -1.889 -0.207 2.526", "H -0.771 0.761 2.057"], "saddle 1": ["O 1.217 -0.367 0.784", "Ga 0.102 1.151 0.031", "Cl 1.810 2.156 -1.058", "Cl 0.029 2.118 2.092", "N -1.415 2.312 -0.697", "Cl -2.284 -0.462 0.739", "O -0.145 -1.743 2.576", "O 1.707 -1.876 -1.439", "O -0.370 -0.142 -1.537", "H 1.509 -1.014 0.096", "H 0.779 -0.897 1.518", "H -1.253 3.304 -0.498", "H -1.523 2.213 -1.711", "H 1.565 -2.836 -1.459", "H -2.303 2.043 -0.263", "H -0.130 -1.361 3.468", "H -0.990 -1.429 2.175", "H 0.329 -0.830 -1.685", "H -1.149 -0.622 -1.176", "H 2.514 -1.718 -1.955"], "intermediate 1": ["O -1.549 -1.369 -2.272", "Ga 1.803 1.893 -0.205", "Cl 3.118 0.292 -0.995", "Cl 2.906 3.796 -0.060", "N 1.268 1.363 1.625", "Cl -0.028 2.086 -1.409", "O -2.740 -0.249 -0.064", "O -0.546 -0.825 1.430", "O 0.654 -2.008 -0.757", "H -0.719 -1.646 -1.809", "H -1.960 -2.194 -2.572", "H 0.807 2.140 2.112", "H 2.081 1.093 2.190", "H 1.414 -1.436 -0.957", "H -1.396 -0.588 0.973", "H -2.391 -0.622 -0.913", "H -2.822 0.704 -0.224", "H -0.795 -1.344 2.209", "H 0.603 0.559 1.612", "H 0.291 -1.646 0.086"], "saddle 2": ["O -0.352 -0.990 0.950", "Ga 1.252 0.015 1.282", "Cl 2.649 -0.930 2.701", "Cl 2.176 0.999 -0.484", "N 1.919 -2.250 -0.197", "Cl 0.354 1.723 2.457", "O -2.080 0.108 -0.452", "O -2.562 2.331 1.048", "O -0.475 0.882 -2.518", "H -0.039 -1.772 0.454", "H -1.574 0.398 -1.253", "H 2.911 -2.007 -0.190", "H 1.856 -3.194 0.193", "H -1.703 2.309 1.512", "H -0.371 0.198 -3.198", "H -1.110 -0.514 0.354", "H -2.329 0.942 0.022", "H -2.554 3.167 0.555", "H 1.648 -2.316 -1.181", "H 0.383 0.902 -2.055"], "the products' complex": ["O 1.327 1.182 -0.004", "Ga 2.086 0.511 1.558", "Cl 1.889 1.982 3.209", "Cl 4.229 0.028 1.235", "N 0.772 -0.804 -1.868", "Cl 0.935 -1.325 2.017", "O -1.531 -2.126 -0.987", "O -1.248 1.952 0.389", "O -2.715 -0.324 0.675", "H 1.837 1.916 -0.380", "H -3.616 -0.109 0.392", "H 1.004 -0.029 -1.196", "H -0.083 -1.321 -1.539", "H 0.601 -0.414 -2.801", "H -1.307 -2.898 -0.446", "H -1.984 -1.498 -0.366", "H 1.564 -1.453 -1.924", "H -0.297 1.701 0.258", "H -2.207 0.524 0.590", "H -1.254 2.503 1.187"]}, "run_times": ["search by a learned potential (OrbMol-v2) plus a model of solvation, 8 runs (9 to 20 atoms): 22 to 990 s each on 16 vCPUs (AMD EPYC, Intel Xeon).", "convergence of saddles, with the descents to their ends, by B3LYP-D4 in C-PCM water, in PySCF, 4 runs (20 atoms): 280 to 601 s each on 8 vCPUs (AMD EPYC, Intel Xeon).", "relaxation of the lowest candidates by B3LYP-D4 in C-PCM water, in PySCF, 3 runs (20 atoms): 362 to 432 s each on 8 vCPUs (AMD EPYC, Intel Xeon).", "vibrations by B3LYP-D4 in C-PCM water, in PySCF, 7 runs (20 atoms): 410 to 641 s each on 16 vCPUs (AMD EPYC).", "def2-TZVPD single points in PySCF, in four functionals in SMD water, and in ωB97M-V also in C-PCM and a vacuum, 12 runs (2 to 20 atoms): 9 to 693 s each on 4 vCPUs (AMD EPYC).", "search by a learned potential (OrbMol-v2) plus a model of solvation, 4 runs (2 to 9 atoms): 9 to 191 s each on 4 vCPUs (AMD EPYC).", "relaxation of the lowest candidates by B3LYP-D4 in C-PCM water, in PySCF, 5 runs (2 to 11 atoms): 16 to 324 s each on 4 vCPUs (AMD EPYC, Intel Xeon).", "vibrations by B3LYP-D4 in C-PCM water, in PySCF, 5 runs (2 to 11 atoms): 7 to 173 s each on 4 vCPUs (AMD EPYC)."]}